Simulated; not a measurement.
{"formula": "ZrS2", "space_group": "P-3m1", "property": "Seebeck coefficient against doping and temperature", "of": {"carriers": "holes"}, "method": {"name": "Boltzmann equation at a constant relaxation time, on HSE06's bands with spin–orbit coupling, as our own script fitted them to its levels and r²SCAN's", "program": "The DFT code and BoltzTraP2 26.3.1", "known_error": "In our only tests with gaps over 1 eV in r²SCAN, on three oxides and TiCoSb, whose gaps reach 2.2 eV, it fell short of all 14 measured coefficients, typically by a third."}, "notes": ["BoltzTraP2 interpolated the bands from 342 k-points that symmetry leaves distinct, and misses further points near the edges by about 2 meV.", "Each mass is that of one parabolic band with as many holes and the same conductivity or Seebeck coefficient.", "The values without an axis are for grains of all orientations side by side.", "While one sign of carrier conducts, the coefficient depends on how the relaxation time changes with energy, and not on its length. The second set of values has scattering in proportion to the density of states, which in doped crystals missed measurements by more, nearly always falling short, and sometimes had the wrong sign.", "Doping only moves the Fermi level in the static crystal's bands, which is crude at 10²¹ per cm³. Phonon drag and polarons are left out, and whether the crystal can be so doped or so heated isn't calculated.", "The remaining notes are on the crystal's structure and ground state.", "A crystal with this formula and space group has been made, but this one began from another, predicted structure, and needn't have the same arrangement of atoms.", "The gap in r²SCAN+rVV10 is typically 20 to 30% too narrow, by our tests."], "caution": "Some of these results are doubtful; see the notes after them.", "values": {"net_doping_per_cm3": [1e+18, 1e+19, 1e+20, 1e+21], "seebeck_coefficient_microvolt_per_K": {"300 K": [573, 375, 176, 42], "600 K": [639, 441, 244, 88], "900 K": [690, 492, 296, 130]}, "seebeck_coefficient_with_scattering_by_density_of_states_microvolt_per_K": {"300 K": [569, 370, 169, 12], "600 K": [617, 418, 219, 40], "900 K": [650, 451, 253, 72]}, "seebeck_coefficient_by_axis_microvolt_per_K": {"a": {"300 K": [611, 412, 212, 67], "600 K": [691, 492, 295, 128], "900 K": [750, 552, 355, 173]}, "c": {"300 K": [565, 366, 167, 24], "600 K": [621, 422, 224, 55], "900 K": [659, 461, 263, 87]}}, "conductivity_over_relaxation_time_1e18_per_ohm_m_s": {"300 K": [0.036, 0.36, 3.6, 32], "600 K": [0.035, 0.35, 3.4, 31], "900 K": [0.033, 0.33, 3.3, 31]}, "conductivity_over_relaxation_time_by_axis_1e18_per_ohm_m_s": {"a": {"300 K": [0.0099, 0.1, 1.1, 20], "600 K": [0.014, 0.14, 1.4, 21], "900 K": [0.017, 0.17, 1.8, 23]}, "c": {"300 K": [0.088, 0.88, 8.5, 55], "600 K": [0.077, 0.77, 7.4, 51], "900 K": [0.066, 0.66, 6.4, 46]}}, "undoped_seebeck_coefficient_microvolt_per_K": {"900 K": -72}, "undoped_seebeck_coefficient_with_scattering_by_density_of_states_microvolt_per_K": {"900 K": 314}, "undoped_seebeck_coefficient_by_axis_microvolt_per_K": {"a": {"900 K": -582}, "c": {"900 K": 881}}, "undoped_conductivity_over_relaxation_time_1e18_per_ohm_m_s": {"900 K": 0.00065}, "undoped_conductivity_over_relaxation_time_by_axis_1e18_per_ohm_m_s": {"a": {"900 K": 0.00063}, "c": {"900 K": 0.00068}}, "undoped_carriers_of_each_sign_per_cm3": {"900 K": 9500000000000000.0}, "fermi_level_below_the_valence_band_top_eV": {"300 K": [-0.12, -0.06, 0.01, 0.21], "600 K": [-0.28, -0.16, -0.03, 0.2], "900 K": [-0.46, -0.28, -0.09, 0.17]}, "conductivity_mass_in_electron_masses": {"300 K": [0.79, 0.79, 0.79, 0.89], "600 K": [0.81, 0.81, 0.82, 0.9], "900 K": [0.85, 0.85, 0.85, 0.92]}, "seebeck_mass_in_electron_masses": {"300 K": [1.9, 1.8, 1.7, 1.4], "600 K": [1.5, 1.5, 1.5, 1.6], "900 K": [1.5, 1.5, 1.5, 1.7]}, "highest_power_factor_over_relaxation_time_1e10_W_per_m_K2_s": {"300 K": 11, "600 K": 25, "900 K": 52}, "doping_at_that_power_factor_per_cm3": {"300 K": 1e+20, "600 K": 3e+20, "900 K": 1e+21}, "seebeck_coefficient_at_that_power_factor_microvolt_per_K": {"300 K": 170, "600 K": 152, "900 K": 130}, "gap_of_these_bands_eV": 1.66}, "structure": {"cell": {"a": 3.674, "c": 5.862}, "sites": [["Zr", "1a", 0, 0, 0], ["S", "2d", "1/3", "2/3", 0.2461]], "relaxed_in": "r²SCAN+rVV10", "starting_structure": "a guess, made by putting other elements into another crystal's structure, and relaxing or resizing it with learned potentials"}, "ground_state": {"method": "r²SCAN+rVV10", "program": "dft", "energy_above_hull_meV_per_atom": 0, "magnetic_order": "none"}, "notes_on_the_results": {"notes": ["The bands are r²SCAN's, corrected by a fit to HSE06's own levels at 72 k-points. Near the edges the fit misses a point that is left out of it by about 2 meV, on average.", "The bands have a gap of 1.66 eV, against a gap of 1.18 eV in r²SCAN with spin–orbit coupling.", "Within 0.3 eV of their top, the valence bands have maxima at Γ (one valley), at Γ (one valley, 0.16 eV lower) and at Γ (one valley, 0.27 eV lower).", "The undoped values hang on the gap, and the coefficient above all on the assumption that electrons and holes have the same relaxation time. At 900 K the two sets disagree even in its sign, so the bands alone don't settle it. At 900 K they hold only for a perfect crystal, since a real one's defects can outnumber so few carriers. At 900 K the coefficient can be tens of μV/K off, since the sums count no state over 18 kT from the Fermi level. At 300 and 600 K the gap is too wide for the sums to give them.", "The highest power factor is sought among the dopings of 10¹⁷ to 10²¹ per cm³ that give the coefficient the carriers' own sign, and leave the Fermi level within 0.5 eV of the gap. At 900 K it is still rising at one of those limits.", "The remaining notes are on the crystal's structure and ground state.", "The crystal's relaxation began in space group P-3m1 with 9 atoms in the primitive cell, and ended within 0.03 Å of a smaller cell in that group."]}, "run_times": {"this_property": ["r²SCAN single point, 2 runs (3 atoms): 3 s (144 k-points) and 4 s (700 k-points) on 4 vCPUs (AMD EPYC).", "r²SCAN single point with band energies, 2 runs (3 atoms, 144 k-points): 4 s (bands at 41 k-points) and 6 s (bands at 127 k-points) on 4 vCPUs (AMD EPYC).", "r²SCAN+SOC single point with band energies, 5 runs (3 atoms, 144 k-points): from 7 s (bands at 6 k-points) to 12 s (bands at 76 k-points) on 4 vCPUs (AMD EPYC), summing to 46 s.", "r²SCAN+SOC single point with band energies (3 atoms, 144 k-points, bands at 204 k-points): 8 s on 16 vCPUs (AMD EPYC).", "Gaussian-process model of a hybrid's correction to the bands, 3 runs: 1 to 2 s each on 4 vCPUs (AMD EPYC), summing to 4 s.", "HSE06+SOC single point with band energies, 2 runs (3 atoms, 144 k-points, light settings): 25 s (bands at 20 k-points) and 26 s (bands at 28 k-points) on 16 vCPUs (AMD EPYC).", "BoltzTraP2, band interpolation and Boltzmann transport (3 atoms, 5 bands, 342 irreducible k-points): 12 s on 4 vCPUs (AMD EPYC).", "BoltzTraP2, band interpolation and search for valleys (3 atoms, 5 bands, 342 irreducible k-points): 9 s on 4 vCPUs (AMD EPYC).", "Together these used 22 vCPU-minutes."]}}